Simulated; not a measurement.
{"formula": "Y2FeRh4B4", "space_group": "Fmmm", "property": "orbital make-up of the electronic states", "method": {"name": "r²SCAN, with Löwdin's projections of the states", "program": "our DFT code", "known_error": "In our tests on 61 crystals, our DFT code and VASP agreed within 0.05 eV on a centre and 1 point on a share nine times in ten, but another choice of orbitals often changes a share by 10 to 60% of itself, and typically moves a centre by 0.1 eV, or by 0.3 for an early metal's d and 0.7 for a metal's p."}, "notes": ["Our DFT code projects the states on free atoms' orbitals, made orthogonal by Löwdin's method, and our own script averages over energy, so counts and shares are approximate.", "A shell's centre is the mean energy of the middle 80% of its filled states, over all its element's atoms, and its marks are the means around their 10% and 90% points. Its count includes its share of the bonds, so a formally empty shell has one too.", "Energies are from the Fermi level, and states are counted down to −12 eV, or −17 for Y 4d and B 2p. A shell may have gaps between its marks, so its centre is a mean and needn't be a level. Weight in a distant band can pull a mark far out, and the centre too.", "Densities of states are of both spins, and are converged to about 5%, except beside narrow peaks and in dips. Those at the Fermi level are averaged over about 0.1 eV, so beside a steep edge they take in its tail.", "The rest of the states lies in shells that aren't named, such as most elements' outer s, or in no orbital, as between the atoms. Most metals' empty p shells aren't projected on, so their neighbours' counts and shares take in part of that weight.", "The d shell of Y is wide enough to take in part of the neighbours' states, so its weight in the filled states and at the Fermi level can be too high.", "The remaining notes are on the crystal's structure and ground state.", "r²SCAN puts the magnetic metals Cr, Fe and Co too low in energy beside many of their compounds, so one that has been made can seem unstable, most of all where that element is among its competing phases."], "structure": {"cell": {"a": 5.388, "b": 9.376, "c": 11.258}, "sites": [["Y", "8i", 0, 0, 0.3607], ["Fe", "4a", 0, 0, 0], ["Rh", "8e", 0.25, 0.25, 0], ["Rh", "8f", 0.25, 0.25, 0.25], ["B", "16m", 0, 0.1476, 0.1295]], "relaxed_in": "r²SCAN", "starting_structure": "a calculated one from the Open Quantum Materials Database"}, "values": {"filled_shells": {"Y 4d": {"electrons_per_atom": 1.9, "centre_eV": -3.11, "lower_mark_eV": -7.4, "upper_mark_eV": -0.7}, "Fe 3d": {"electrons_per_atom": 6.9, "centre_eV": -1.74, "lower_mark_eV": -4.4, "upper_mark_eV": -0.5}, "Rh 4d": {"electrons_per_atom": 8.2, "centre_eV": -3.57, "lower_mark_eV": -6.3, "upper_mark_eV": -1.4}, "B 2p": {"electrons_per_atom": 2.4, "centre_eV": -4.02, "lower_mark_eV": -6.4, "upper_mark_eV": -1.2}}, "states_at_the_fermi_level_per_eV_per_atom": 0.18, "mean_states_per_eV_per_atom_in_ranges_from_the_fermi_level": {"−1.5 to 0 eV": 0.61, "−0.3 to 0 eV": 0.19, "0 to 0.3 eV": 0.19, "0 to 1.5 eV": 0.47}, "shares_at_the_fermi_level_percent": {"Y 4d": 27, "Fe 3d": 24, "Rh 4d": 23, "B 2p": 17, "the rest": 9}, "states_at_the_fermi_level_per_eV_per_atom_of_its_element": {"Y 4d": 0.26, "Fe 3d": 0.46, "Rh 4d": 0.11, "B 2p": 0.083}}, "ground_state": {"method": "r²SCAN", "program": "our DFT code", "energy_above_hull_meV_per_atom": 37, "magnetic_order": "none"}, "notes_on_the_results": {"notes": ["Within 1.5 eV of the Fermi level the density of states, per eV and atom and averaged over about 0.1 eV, is highest (1.28) at the lower end of that range. Within 1.5 eV of the Fermi level it is lowest (0.18) at the Fermi level."]}, "run_times": {"this_property": ["Our DFT code, r²SCAN single point with density of states (11 atoms, 8×8×8 k-mesh, 15×15×15 k-mesh for the density of states): 22 s on 16 vCPUs (AMD EPYC)."]}}